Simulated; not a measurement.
{"material": "amorphous Si₆₆La₃₄ oxide", "family": "silicate glasses and oxynitrides", "design": {"base": "Si", "second": "La", "second_percent": 34, "third": null, "third_percent": 0, "fourth": null, "fourth_percent": 0, "nitrogen": 0}, "nominal_atomic_percent": {"La": 12.01, "O": 64.66, "Si": 23.32}, "method": "One cell of this glass, which learned potentials quenched from the melt and DFT then relaxed. One cell's values scatter about the glass's. Springs kept the hot anions from pairing. So fast a quench leaves more disorder than a real glass has, and the composition may really crystallise or unmix. VASP then calculated the cells in r²SCAN+rVV10 at one k-point, without spin. A learned potential proposes how the ions follow a strain or a field, and directions in which it slides are pinned. That can leave one cell's modulus a fifth too high. The moduli are Voigt's averages, an upper bound. Neighbours are counted within 1.32 times the cation's usual distance to its three nearest anions, and their means are over the cations. The mean bond length averages each kind of bond's median. The formation energy is from the elements' crystals and molecules, with no correction. The electrons' responses are plain r²SCAN's. The spectrum is of independent electrons on a finer mesh, with the empty bands raised by HSE06's shift. Tauc's line is fitted where α is 30,000 to 200,000 per cm, and no gap is given where it ends well below the cells' lowest transitions. The index is at 633 nm, from ε∞ in a finite field, with that spectrum's dispersion.", "check_against_measurements": {"summary": "Against measurements on dense films and bulk glasses of oxides and oxynitrides, this method's mean error, and its root-mean-square error in a change, were: density 1% low and 5% (45 cases); Young's modulus 18% low and 21% (29 cases); index 1% high and 3% (34 cases); dielectric constant κ 3% low and 37% (76 cases); Tauc gap 13% low and 23% (31 cases, and 1 with no value). Over amorphous materials of all sorts, they were 1% high and 2% for 50 bond lengths, and 1% high and 13% for 53 coordination numbers. No formation energy or thermal conductivity was compared.", "properties": {"density": {"bar": "met", "least_change_taken_as_resolved": "12%"}, "Young's modulus": {"bar": "missed, with an error in a change of 21% (23% among films), against a bar of 11% and 64% for predicting no change", "least_change_taken_as_resolved": "26%"}, "refractive index": {"bar": "missed, with an error in a change of 4.1% among films, against a bar of 3.5% and 19% for predicting no change", "least_change_taken_as_resolved": "7%"}, "dielectric constant κ": {"bar": "missed, with an error in a change of 37% (45% among films), against a bar of 15% and 90% for predicting no change", "least_change_taken_as_resolved": "57%"}, "Tauc gap": {"bar": "missed, with an error in a change of 23%, against a bar of 9% and 39% for predicting no change", "least_change_taken_as_resolved": "26%"}, "mean bond length": {"bar": "missed, with an error in a change of 2.7% among films, against a bar of 2% and 22% for predicting no change", "least_change_taken_as_resolved": "4%"}, "mean coordination number": {"bar": "missed, with an error in a change of 13% (15% among films), against a bar of 10% and 69% for predicting no change", "least_change_taken_as_resolved": "17%"}}}, "known_limit": "In the comparison with measurements, five of nine films with much La or Zr had a calculated κ of 1.6 to 1.8 times the measured one, though two of LaLuO₃ had a third too little. So a rise in κ that comes from adding either may not be real.", "atoms_in_the_cell": {"La": 12, "O": 66, "Si": 24}, "density_g_per_cm3": 3.945, "youngs_modulus_gpa": 85.033, "mean_coordination": 5.111, "mean_bond_length_angstrom": 2.054, "formation_energy_ev_per_atom": -3.296, "static_dielectric_constant": 9.618, "refractive_index": 1.71, "tauc_gap_ev": 6.851, "bulk_modulus_gpa": 57.407, "shear_modulus_gpa": 33.928, "electronic_dielectric_constant": 2.878, "hse06_gap_between_levels_at_gamma_ev": 6.041, "failures": [], "structure_from_the_learned_potential": {"cubic_cell_side_angstrom": 11.263, "positions_angstrom": {"La": [[3.832, 9.476, 8.949], [1.873, 6.881, 2.908], [8.164, 9.311, 8.547], [6.795, 6.427, 4.98], [8.436, 2.62, 9.194], [2.655, 6.864, 6.593], [9.766, 5.76, 7.228], [6.32, 7.834, 0.337], [1.367, 6.239, 10.231], [6.19, 0.491, 5.878], [8.803, 2.195, 2.464], [5.426, 1.342, 0.8]], "O": [[3.772, 4.449, 10.307], [0.849, 10.498, 4.055], [7.826, 0.811, 0.873], [3.427, 6.617, 8.935], [3.316, 8.0, 4.418], [6.017, 4.992, 3.493], [8.711, 4.928, 9.358], [9.867, 11.125, 5.129], [7.768, 5.885, 1.728], [3.969, 4.359, 7.701], [2.253, 0.842, 2.435], [9.804, 2.645, 0.034], [7.74, 4.428, 6.151], [2.794, 5.423, 4.71], [7.501, 9.752, 11.019], [3.385, 10.717, 4.401], [4.452, 1.732, 7.627], [3.693, 8.784, 11.239], [8.184, 7.309, 10.413], [10.081, 10.69, 0.284], [10.548, 6.703, 9.398], [1.943, 2.673, 7.92], [0.568, 1.302, 5.759], [4.225, 0.344, 9.996], [5.881, 8.26, 8.96], [9.161, 6.317, 5.006], [0.799, 3.827, 5.254], [2.678, 5.484, 1.144], [0.356, 1.137, 10.159], [6.617, 8.327, 2.616], [5.465, 10.81, 2.317], [7.759, 1.897, 6.947], [10.142, 8.338, 7.33], [10.496, 3.319, 7.771], [1.302, 7.819, 0.712], [7.829, 9.96, 6.234], [5.341, 5.404, 0.965], [7.189, 2.21, 4.492], [5.567, 9.483, 4.675], [0.426, 7.236, 4.786], [0.073, 2.078, 3.36], [3.295, 2.935, 5.647], [1.478, 10.266, 11.025], [9.649, 4.267, 2.626], [5.944, 11.036, 8.133], [1.504, 8.297, 8.327], [8.632, 0.273, 9.579], [4.061, 3.073, 1.228], [9.44, 8.738, 4.272], [3.749, 9.298, 6.62], [10.244, 6.839, 2.656], [5.168, 6.779, 6.737], [5.867, 5.645, 9.046], [6.15, 2.061, 9.733], [7.669, 10.595, 3.758], [10.919, 10.018, 9.134], [0.662, 3.728, 9.95], [9.585, 2.793, 5.107], [7.635, 7.051, 7.44], [10.006, 5.694, 0.378], [0.669, 10.136, 6.68], [2.407, 9.515, 2.208], [2.325, 3.346, 3.219], [6.925, 3.301, 1.556], [1.091, 5.211, 7.851], [1.037, 2.665, 0.985]], "Si": [[2.236, 10.728, 3.267], [0.178, 9.099, 7.864], [4.298, 5.254, 9.021], [10.173, 7.289, 4.249], [6.145, 6.928, 8.033], [2.25, 9.114, 0.613], [8.487, 11.029, 11.116], [8.024, 2.922, 5.698], [0.083, 2.544, 10.946], [2.365, 3.904, 4.727], [0.048, 10.841, 10.48], [0.703, 3.685, 8.272], [5.246, 1.01, 8.934], [8.716, 10.012, 4.899], [3.392, 2.908, 7.27], [11.145, 2.532, 4.961], [3.971, 9.316, 5.039], [3.913, 4.553, 0.695], [6.312, 9.786, 3.179], [1.449, 2.245, 2.457], [0.189, 11.022, 5.443], [9.277, 6.154, 10.237], [9.408, 5.632, 1.886], [6.509, 4.785, 1.996]]}}, "structure_relaxed_by_dft": {"cubic_cell_side_angstrom": 11.266, "positions_angstrom": {"La": [[3.825, 9.473, 8.961], [1.9, 6.878, 2.916], [8.163, 9.316, 8.551], [6.787, 6.435, 4.972], [8.446, 2.611, 9.202], [2.645, 6.865, 6.6], [9.751, 5.76, 7.221], [6.34, 7.828, 0.353], [1.356, 6.237, 10.239], [6.202, 0.501, 5.878], [8.801, 2.194, 2.482], [5.424, 1.331, 0.798]], "O": [[3.756, 4.452, 10.305], [0.848, 10.498, 4.06], [7.829, 0.807, 0.892], [3.415, 6.625, 8.937], [3.335, 8.011, 4.418], [6.004, 5.003, 3.489], [8.709, 4.92, 9.359], [9.866, 11.152, 5.124], [7.76, 5.883, 1.716], [3.964, 4.36, 7.698], [2.249, 0.841, 2.435], [9.814, 2.637, 0.032], [7.757, 4.444, 6.148], [2.812, 5.43, 4.718], [7.502, 9.747, 11.044], [3.391, 10.732, 4.408], [4.455, 1.73, 7.628], [3.689, 8.756, 11.245], [8.188, 7.308, 10.408], [10.09, 10.689, 0.307], [10.552, 6.696, 9.388], [1.941, 2.666, 7.918], [0.581, 1.315, 5.75], [4.239, 0.335, 9.996], [5.881, 8.266, 8.969], [9.156, 6.345, 5.003], [0.804, 3.843, 5.238], [2.657, 5.467, 1.145], [0.365, 1.13, 10.16], [6.616, 8.302, 2.652], [5.464, 10.781, 2.299], [7.772, 1.911, 6.962], [10.139, 8.334, 7.331], [10.499, 3.318, 7.756], [1.295, 7.812, 0.725], [7.841, 9.954, 6.233], [5.33, 5.401, 0.957], [7.195, 2.21, 4.506], [5.572, 9.501, 4.691], [0.436, 7.227, 4.778], [0.071, 2.089, 3.349], [3.298, 2.93, 5.641], [1.484, 10.261, 11.031], [9.641, 4.271, 2.633], [5.967, 11.047, 8.126], [1.504, 8.306, 8.329], [8.635, 0.26, 9.599], [4.058, 3.065, 1.225], [9.47, 8.762, 4.261], [3.742, 9.315, 6.634], [10.226, 6.853, 2.646], [5.165, 6.791, 6.738], [5.858, 5.65, 9.05], [6.158, 2.065, 9.734], [7.67, 10.594, 3.755], [10.908, 10.009, 9.152], [0.659, 3.733, 9.94], [9.592, 2.798, 5.11], [7.639, 7.054, 7.447], [10.011, 5.692, 0.373], [0.647, 10.155, 6.693], [2.417, 9.518, 2.212], [2.331, 3.354, 3.212], [6.924, 3.298, 1.56], [1.096, 5.215, 7.833], [1.053, 2.671, 0.975]], "Si": [[2.238, 10.732, 3.272], [0.168, 9.105, 7.872], [4.288, 5.257, 9.021], [10.182, 7.304, 4.24], [6.143, 6.934, 8.037], [2.249, 9.105, 0.622], [8.494, 11.022, 11.141], [8.038, 2.93, 5.708], [0.093, 2.544, 10.943], [2.375, 3.909, 4.721], [0.047, 10.839, 10.492], [0.705, 3.688, 8.26], [5.256, 1.01, 8.931], [8.728, 10.023, 4.896], [3.392, 2.904, 7.264], [11.152, 2.543, 4.953], [3.975, 9.331, 5.054], [3.901, 4.546, 0.689], [6.314, 9.779, 3.189], [1.453, 2.252, 2.449], [0.187, 11.038, 5.445], [9.281, 6.15, 10.234], [9.406, 5.636, 1.882], [6.5, 4.786, 1.991]]}}, "run_times": ["melt and quench on the learned potential PET-MAD-S 1.6, 3 runs (99 atoms): 3,609 to 3,661 s each on 4 vCPUs (Intel Xeon).", "r²SCAN+rVV10 relaxation in VASP, 6 runs (99 to 102 atoms): 369 to 3,489 s each on 16 vCPUs (AMD EPYC, Intel Xeon).", "r²SCAN response to a field in VASP, 4 runs (99 to 102 atoms): 1,218 to 2,830 s each on 16 vCPUs (AMD EPYC, Intel Xeon).", "r²SCAN response to a field in VASP (again, by damped steps, as the Born charges had missed their sum rule), 2 runs (99 atoms): 2,018 to 2,882 s each on 16 vCPUs (AMD EPYC).", "r²SCAN+rVV10 force constants in VASP, 4 runs (99 to 102 atoms): 503 to 2,065 s each on 16 vCPUs (AMD EPYC, Intel Xeon).", "r²SCAN+rVV10 elastic constants in VASP, 6 runs (99 to 102 atoms): 940 to 2,264 s each on 16 vCPUs (AMD EPYC, Intel Xeon).", "HSE06 levels in VASP, 4 runs (99 to 102 atoms): 183 to 372 s each on 16 vCPUs (AMD EPYC, Intel Xeon).", "r²SCAN optical spectrum in VASP, 4 runs (99 to 102 atoms): 599 to 1,083 s each on 16 vCPUs (AMD EPYC, Intel Xeon).", "melt and quench on the learned potential PET-MAD-S 1.6 (with VASP's single points, to correct its pressure), 3 runs (99 to 102 atoms): 5,631 to 5,683 s each on 4 vCPUs (AMD EPYC)."]}